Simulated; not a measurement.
{"formula": "SrEuMgWO6", "space_group": "F-43m", "property": "Bader charges", "method": {"name": "r²SCAN, with Bader's analysis of the density", "program": "our DFT code", "known_error": "In our tests on over 100 crystals, our DFT code's and VASP's mean charges of an element differed by 0.01 e in the median, and by about 0.3 e at most, in perchlorates, where our DFT code's match a calculation with all the electrons."}, "notes": ["A Bader charge is not an oxidation state: in a salt it's usually smaller, and in an alloy it also counts how the atoms share the space.", "Our own script averages the atoms' charges, and gives any maximum of the density on a bond between two like atoms of a non-metal or metalloid to those atoms.", "The values leave out spin–orbit coupling.", "The remaining notes are on the crystal's structure and ground state.", "r²SCAN can make the volume of a compound of divalent Eu 5% too small.", "r²SCAN puts europium's filled 4f states too high, so the real gap may be much wider than r²SCAN's.", "The ground state's two gaps alone don't show whether spin–orbit coupling has inverted the bands.", "With spin–orbit coupling a gap in r²SCAN is usually too narrow, unless the bands are inverted, so it needn't be nearer the real one than the gap without.", "r²SCAN can choose the wrong magnetic order, or give one to a crystal that really has none."], "structure": {"cell": {"a": 7.896}, "sites": [["Sr", "4a", 0, 0, 0], ["Eu", "4b", 0.5, 0.5, 0.5], ["Mg", "4c", 0.25, 0.25, 0.25], ["W", "4d", 0.75, 0.75, 0.75], ["O", "24g", 0.5072, 0.25, 0.25]], "relaxed_in": "r²SCAN", "starting_structure": "a calculated one from the Materials Project"}, "values": {"mean_charges_e": {"Sr": 1.64, "Eu": 1.7, "Mg": 1.76, "W": 3.09, "O": -1.36}, "mean_basin_volumes_Å3": {"Sr": 15.9, "Eu": 17.2, "Mg": 4.3, "W": 8.3, "O": 12.9}}, "ground_state": {"method": "r²SCAN", "program": "our DFT code", "energy_above_hull_meV_per_atom": 16, "magnetic_order": "ferromagnetic"}, "run_times": {"this_property": ["Our DFT code, r²SCAN single point with Bader charges (10 atoms, 8×8×8 k-mesh, spin-polarised): 66 s on 4 vCPUs (Intel Xeon)."]}}